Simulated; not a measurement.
{"formula": "Fe2Ni", "space_group": "P-3m1", "property": "plasma frequency and Fermi velocity", "method": {"name": "r²SCAN", "program": "The DFT code and BoltzTraP2 26.3.1", "known_error": "In our tests on 28 metals, its plasma frequencies missed the measured ones by 13% in the median and were mostly too high, most of all in the magnets Fe and FeSn, at 1.7 and 2.6 times the measured."}, "notes": ["BoltzTraP2 interpolated the bands from 619 irreducible k-points. The sums over the Fermi surface are at 300 K, without spin–orbit coupling. The plasma frequency is Drude's, unscreened. All electrons are taken to have one mean free path λ, which isn't calculated. Correlations that make electrons heavier are left out.", "These are the figures of the magnetic order that is given, and can change much with that order.", "The remaining notes are on the crystal's structure and ground state.", "r²SCAN puts the magnetic metals Cr, Fe and Co too low in energy beside many of their compounds, so one that has been made can seem unstable, most of all where that element is among its competing phases.", "r²SCAN can give a metal moments that are too large, or that the real one lacks, and can choose the wrong order."], "structure": {"cell": {"a": 2.538, "c": 6.198}, "sites": [["Fe", "2d", "1/3", "2/3", 0.3278], ["Ni", "1a", 0, 0, 0]], "relaxed_in": "r²SCAN", "starting_structure": "a calculated one from the Materials Project"}, "values": {"plasma_frequency_eV": 6.76, "rms_fermi_velocity_1e5_m_per_s": 4.58, "resistivity_times_mean_free_path_1e-16_ohm_m2": 6.83, "lowest_plasma_frequency_eV": 6.23, "highest_plasma_frequency_eV": 7.01, "resistivity_times_mean_free_path_along_best_axis_1e-16_ohm_m2": 6.02, "resistivity_times_mean_free_path_along_worst_axis_1e-16_ohm_m2": 9.33, "spin_polarisation_of_current_percent": 60}, "ground_state": {"method": "r²SCAN", "program": "dft", "energy_above_hull_meV_per_atom": 103, "magnetic_order": "ferromagnetic"}, "notes_on_the_results": {"notes": ["The plasma frequency is 7.01 eV in the ab plane and 6.23 along c, with a root mean square of 6.76.", "The resistivity times λ is 6.02 × 10⁻¹⁶ Ω m² in the ab plane and 9.33 along c, with a harmonic mean of 6.83.", "The mean plasma frequency is 6.05 eV for the majority spin and 3.02 eV for the minority spin, which add in squares. In these sums the two spins have 0.13 and 0.83 states per eV and atom, with root-mean-square velocities of 11.0 and 2.20 × 10⁵ m/s. With one relaxation time, the current's spin polarisation is 60%, in favour of the majority spin.", "The remaining notes are on the crystal's structure and ground state.", "Another structure of this formula, one from Alexandria in space group Cmcm, lies 65 meV per atom below the crystal."]}, "run_times": {"this_property": ["r²SCAN single point with band energies (3 atoms, 6,561 k-points, bands at 202 k-points, spin-polarised): 42 s on 4 vCPUs (Intel Xeon).", "r²SCAN single point with band energies, 2 runs (3 atoms, 6,561 k-points, spin-polarised): 8 s (bands at 320 k-points) and 12 s (bands at 619 k-points) on 16 vCPUs (AMD EPYC).", "BoltzTraP2, band interpolation and Boltzmann transport, 2 runs (3 atoms, 9 bands): 18 s (202 irreducible k-points) and 19 s (619 irreducible k-points) on 4 vCPUs (Intel Xeon).", "Together these used 11 vCPU-minutes."]}}